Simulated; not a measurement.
{"formula": "La4Cu2N", "space_group": "C2/m", "property": "Bader charges", "method": {"name": "r²SCAN, with Bader's analysis of the density", "program": "our DFT code", "known_error": "In our tests on over 100 crystals, our DFT code's and VASP's mean charges of an element differed by 0.01 e in the median, and by about 0.3 e at most, in perchlorates, where our DFT code's match a calculation with all the electrons."}, "notes": ["Sites are numbered by element in the order of the structure's list, and are given only where an element's atoms differ by 0.05 e or more.", "A Bader charge is not an oxidation state: in a salt it's usually smaller, and in an alloy it also counts how the atoms share the space.", "Our own script averages the atoms' charges, and gives any maximum of the density on a bond between two like atoms of a non-metal or metalloid to those atoms.", "Electrons between the atoms, as in an electride, count as an atom's unless the density has a maximum there."], "caution": "The crystal's structure or ground state is in some doubt; see the notes after the results.", "structure": {"cell": {"a": 13.309, "b": 3.873, "c": 8.34, "beta": 125.59}, "sites": [["La", "4i", 0.0876, 0, 0.3676], ["La", "4i", 0.3512, 0, 0.939], ["Cu", "4i", 0.3869, 0, 0.3362], ["N", "2a", 0, 0, 0]], "relaxed_in": "r²SCAN", "starting_structure": "a calculated one from the Alexandria database"}, "values": {"mean_charges_e": {"La": 1.09, "Cu": -1.28, "N": -1.81}, "charges_of_unlike_sites_e": {"La1": 1.03, "La2": 1.15}, "mean_basin_volumes_Å3": {"La": 26.6, "Cu": 26.6, "N": 15.4}}, "ground_state": {"method": "r²SCAN", "program": "our DFT code", "energy_above_hull_meV_per_atom": 34, "magnetic_order": "ferromagnetic", "kind_of_order_is_decided_in_this_method": false}, "notes_on_the_results": {"notes": ["The remaining notes are on the crystal's structure and ground state.", "The magnetic order is undecided, since a rougher run with opposed spins, which are slight within the atomic spheres, ended near or below parallel spins and wasn't followed up. DFT often gives a metal weak moments that the real one lacks, so this one's may not be real."]}, "run_times": {"this_property": ["Our DFT code, r²SCAN single point with Bader charges (7 atoms, 540 k-points, spin-polarised): 46 s on 16 vCPUs (AMD EPYC)."]}}